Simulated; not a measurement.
{"formula": "TiV2Cr2", "space_group": "Cmcm", "property": "plasma frequency and Fermi velocity", "method": {"name": "r²SCAN", "program": "The DFT code and BoltzTraP2 26.3.1", "known_error": "In our tests on 28 metals, its plasma frequencies missed the measured ones by 13% in the median and were mostly too high, most of all in the magnets Fe and FeSn, at 1.7 and 2.6 times the measured."}, "notes": ["The sums over the Fermi surface are at 300 K, without spin–orbit coupling. The plasma frequency is Drude's, unscreened. All electrons are taken to have one mean free path λ, which isn't calculated. Correlations that make electrons heavier are left out.", "These are the figures of the magnetic order that is given, and can change much with that order.", "The remaining notes are on the crystal's structure and ground state.", "r²SCAN puts the magnetic metals Cr, Fe and Co too low in energy beside many of their compounds, so one that has been made can seem unstable, most of all where that element is among its competing phases.", "r²SCAN can give a metal moments that are too large, or that the real one lacks, and can choose the wrong order."], "caution": "Some of these results are doubtful; see the notes after them.", "values": {"plasma_frequency_eV": 3.62, "rms_fermi_velocity_1e5_m_per_s": 2.63, "resistivity_times_mean_free_path_1e-16_ohm_m2": 10.9, "lowest_plasma_frequency_eV": 2.55, "highest_plasma_frequency_eV": 4.52, "resistivity_times_mean_free_path_along_best_axis_1e-16_ohm_m2": 6.47, "resistivity_times_mean_free_path_along_worst_axis_1e-16_ohm_m2": 28.2}, "structure": {"cell": {"a": 3.02, "b": 21.211, "c": 4.299}, "sites": [["Ti", "4c", 0, 0.1491, 0.25], ["V", "4c", 0, 0.7577, 0.25], ["V", "4c", 0, 0.9493, 0.25], ["Cr", "4c", 0, 0.352, 0.25], ["Cr", "4c", 0, 0.5463, 0.25]], "relaxed_in": "r²SCAN", "starting_structure": "a calculated one from the Alexandria database"}, "ground_state": {"method": "r²SCAN", "program": "dft", "energy_above_hull_meV_per_atom": 65, "magnetic_order": "antiferromagnetic"}, "notes_on_the_results": {"notes": ["The plasma frequency is 4.52 eV along a, 3.51 along c and 2.55 along b, with a root mean square of 3.62. On their own k-mesh, these sums have 1.00 states per eV and atom at the Fermi level.", "The resistivity times λ is 6.47 × 10⁻¹⁶ Ω m² along a, 11.9 along c and 28.2 along b, with a harmonic mean of 10.9.", "A check of the slopes at some points suggests that the interpolation makes the plasma frequency about 4% too low."]}, "run_times": {"this_property": ["r²SCAN single point with band energies, 75 runs (20 atoms, 360 k-points, spin-polarised): from 34 s (bands at 70 k-points) to 7.4 min (bands at 343 k-points) on 16 vCPUs, summing to 3.1 h.", "BoltzTraP2, band interpolation and Boltzmann transport, 5 runs (20 atoms, 40 bands): from 6 s (70 irreducible k-points) to 45 s (2,387 irreducible k-points) on 4 vCPUs (AMD EPYC), summing to 77 s.", "BoltzTraP2, band interpolation and Boltzmann transport, 2 runs (20 atoms, 40 bands): 3.0 min (6,525 irreducible k-points) and 10 min (12,870 irreducible k-points) on 32 vCPUs.", "Together these used 56 vCPU-hours."]}}